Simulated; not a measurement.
{"formula": "Ag2Al2Se3S", "space_group": "C2", "property": "point defect", "of": {"defect": "S vacancy"}, "method": {"name": "r²SCAN supercell at one k-point, searched from several starting structures in PBEsol, corrected for its size, and set against HSE06's band edges", "program": "VASP 6.6.1, with our DFT code for the band edges and the permittivity, and pydefect 0.10.1 for the correction", "known_error": "Seven anion vacancies' levels were 0.6 eV from measured ones on average; formation energies were 0.5 eV off for Schottky and Frenkel pairs, nearly all in halides, and a like calculation of neutral oxygen vacancies was 0.8 eV off."}, "notes": ["Charges from +2 to −2 were calculated, in a supercell of 48 atoms whose images lie 10.9 Å apart. There, at one mean-value k-point, away from Γ, VASP relaxed 13 defect structures with PBEsol, and then, with r²SCAN, the best at each charge that the defect held. A relaxation stops, often at its first step in the second functional, once it is predicted to gain under 4 meV more in the first or 8 meV in the second, and that gain is counted. One that runs out of steps may have up to 50 meV left. The size correction (after Kumagai and Oba) uses a static permittivity of 8.0 to 8.5 by axis.", "The remaining notes are on the crystal's structure and ground state.", "r²SCAN puts Cu's and Ag's filled d levels too high, so such a compound's gap is typically 0.6 to 1.1 eV too narrow, and can close."], "caution": "Some of these results are doubtful; see the notes after them.", "values": {"host_band_gap_eV": 2.5, "stable_charges": [2, 0, -1], "transition_levels": [{"charges": "+2/0", "above_valence_band_eV": 0.73, "below_conduction_band_eV": 1.77}, {"charges": "0/-1", "above_valence_band_eV": 2.23, "below_conduction_band_eV": 0.27}], "formation_energy_with_fermi_level_at_valence_band_top_eV": {"+2": 0.43, "0": 1.9, "-1": 4.13, "-2": 7.35}, "formation_energy_with_fermi_level_in_mid_gap_eV": 1.9, "growth_for_these_energies": {"favours_the_defect": "most", "chemical_potentials_from_elements_at_0_K_eV": {"S": -1.08}, "in_equilibrium_with": ["elemental Ag", "solid AgAlS₂ from the Materials Project", "solid Al₂S₃ from the Materials Project"]}, "opposite_growth": {"chemical_potentials_from_elements_at_0_K_eV": {"S": -0.34}, "in_equilibrium_with": ["elemental Se", "solid AgAlS₂ from the Materials Project", "solid AgAlSe₂ from the Materials Project"], "adds_to_formation_energy_eV": 0.74}, "unpaired_electrons": {"+2": 0, "0": 0, "-1": 1}, "capture_of_a_carrier": {"charge_before": -1, "captures": "hole", "zero_phonon_line_eV": 2.23, "relaxation_energy_eV": 0.34, "mean_phonon_energy_meV": 24, "huang_rhys_factor": 14.3, "classical_barrier_to_nonradiative_capture_eV": 2.62, "emission_peak_if_radiative_eV": 1.89, "emission_width_at_300_K_eV": 0.32}}, "structure": {"cell": {"a": 12.223, "b": 5.982, "c": 5.883, "beta": 118.28}, "sites": [["Ag", "4c", 0.1158, 0, 0.8415], ["Al", "4c", 0.1233, 0.489, 0.3775], ["Se", "2a", 0, 0.7069, 0], ["Se", "4c", 0.2539, 0.7348, 0.7204], ["S", "2b", 0, 0.296, 0.5]], "relaxed_in": "r²SCAN", "starting_structure": "a calculated one from the Open Quantum Materials Database"}, "ground_state": {"method": "r²SCAN", "program": "our DFT code", "energy_above_hull_meV_per_atom": 3, "magnetic_order": "none"}, "notes_on_the_results": {"notes": ["Aligned by the mean electrostatic potential, HSE06's valence-band top lies 0.45 eV below r²SCAN's, and its conduction-band bottom 0.11 eV above r²SCAN's, whose gap is 1.94 eV with the supercell's settings. Unless it is said below, a deep level stays put while those edges move, so its depth changes by that edge's shift.", "The level (+2/0) takes more than one electron at once (negative U), and there the charge +1 lies 1.12 eV higher.", "At a charge of +2, its 2 nearest Al (at first 2.27 Å away) move about 0.95 Å outwards, and its 2 nearest Ag (at first 2.55 Å away) move about 0.9 Å outwards. At a charge of 0, one Ag atom nearby moves 1.2 Å towards the site, and then has 1 Ag at 2.67 Å, 2 Se at 2.74 to 2.97 Å and 2 Al at 2.83 to 2.88 Å, while one other Ag atom moves 1.2 Å towards the site. At a charge of −1, with one unpaired electron and 74% of the atoms' spin on two Al, two Ag and two Se, one Ag atom nearby moves 1.3 Å towards the site, and then has 2 Al at 2.64 to 2.95 Å, 1 Ag at 2.68 Å and 2 Se at 2.75 to 3.07 Å, while one other Ag atom moves 1.3 Å towards the site.", "At a charge of −2 it or the atoms near it can rearrange, but the best such structure that was found misses being stable by 0.72 eV where it comes nearest: its 2 nearest Al (at first 2.27 Å away) move by 0.2 to 0.9 Å inwards, and its 2 nearest Ag (at first 2.55 Å away) move about 0.6 Å inwards.", "These energies put the crystal 3 meV per atom above its competing phases of other formulas, which is within the functional's error, so it is taken as level with them, which narrows the chemical potentials' range or fixes them.", "At a charge of −1 the defect can capture a hole from the valence-band top, which frees 2.23 eV. The atoms then move, by 6.0 amu^½ Å in mass-weighted distance, and give 0.34 eV to phonons, so the emission peaks at 1.89 eV. Of that relaxation, 0.08 eV is the correction for the cell's size, mostly for the ions' polarisation beyond it. The motion and its forces are only those within the cell. By the forces that set off that motion, the phonons' mean energy is 24 meV, and so the Huang–Rhys factor is 14. That makes the band 0.21 eV wide at half its height in the cold, and 0.32 eV at 300 K. The two states' parabolas cross 2.6 eV up, which is the classical barrier to capture without light. Any error in HSE06's gap passes into these energies. Stiff modes rule the phonons' mean energy, so the Huang–Rhys factor is a lower bound. In our tests in GaN, this method's emission peaks were 0.15 to 0.9 eV too low.", "With the Fermi level at the valence-band top, the formation energy is 2.29 eV at a charge of +1. By these runs that charge is never stable.", "Only the nearest neighbours are listed, so longer bonds may be left out. HSE06 often makes so wide a gap too narrow, by a few tenths of an eV or, in the widest, by over 2 eV, so levels may lie further from one edge or both than is given, and one just inside the true gap may be missed. The edges' error also passes into the formation energies of charged states, and of those with a shallow or localised carrier."]}, "run_times": {"this_property": ["Our DFT code, r²SCAN single point (8 atoms, 60 k-points): 11 s on 4 vCPUs (AMD EPYC).", "Our DFT code, HSE06 single point with band energies (8 atoms, 60 k-points, bands at 3 k-points): 76 s on 16 vCPUs (AMD EPYC).", "Our DFT code, r²SCAN single point with band energies (8 atoms, 5×5×5 k-mesh, bands at 4 k-points): 15 s on 4 vCPUs (AMD EPYC).", "Our DFT code, r²SCAN DFPT Γ-point phonons, permittivity and Born charges with their ground state (8 atoms, 75 k-points, further k-points of its own for the field's response): 47 s on 16 vCPUs (AMD EPYC).", "pydefect, finite-size charge corrections, 15 runs: 2 to 4 s each on 4 vCPUs, summing to 33 s.", "Its runs, timed or not, include those on the perfect crystal, and any on an element, but not those behind its hull of competing phases."]}}